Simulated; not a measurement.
{"material": "amorphous Ga₁₉Si₁₁Te₅₁Se₁₉", "family": "selector and phase-change alloys", "design": {"base": "Te", "second": "Se", "second_percent": 19, "third": "Si", "third_percent": 11, "fourth": "Ga", "fourth_percent": 19}, "nominal_atomic_percent": {"Ga": 19.0, "Se": 19.0, "Si": 11.0, "Te": 51.0}, "method": "A learned potential (a NEP) cooled 6 melts of about 100 atoms (starting temperature 1200 K) at 0.7 K/ps, under 0.3 GPa, and another, PET-MAD, annealed them. r²SCAN+rVV10 then relaxed each glass's atoms and volume at 0 K. The melts were cooled under a load, which was chosen to bring six trial glasses near their measured densities. So fast a quench leaves more disorder than a real glass has, and the composition may really crystallise or unmix. VASP then calculated the cells in r²SCAN+rVV10 at one k-point, without spin. A cell counts as relaxed if no force is over 0.15 eV/Å. A learned potential proposes how the ions follow a strain or a field, and directions in which it slides are pinned. That can leave one cell's modulus a fifth too high. The moduli are Voigt's averages, an upper bound. Neighbours are counted within 0.4 Å of the sum of their covalent radii but not across four-membered rings, and their means are over the atoms. The mean bond length averages each kind of bond's median. The formation energy is from the elements' crystals and molecules, whose runs had their own cutoff and k-meshes, with no correction. The electrons' responses are plain r²SCAN's. The spectrum is of independent electrons on a finer mesh, with the empty bands raised by HSE06's shift. Tauc's line is fitted where α is 100,000 to 400,000 per cm. The index is at 1550 nm, from that spectrum alone. The index leaves out the defects' absorption, below the Tauc gap or under 0.25 eV in r²SCAN. From that cut up to the foot of the range of Tauc's fit, or to 0.2 eV above the cut if that is higher, ε₂ is capped by a curve of Tauc's form, (1 − cut/E)², which is scaled to meet the spectrum there, so that ε₂ falls to zero with no step. That shape is a choice. The index's standard error holds the cut and the cap still. A nearly gapless cell's index can be a fifth from the others'.", "check_against_measurements": {"summary": "Against measurements on chalcogenide films and glasses, this method's mean error, and its root-mean-square error in a change, were: density 3% low and 4% (32 cases, and 1 with no value); Young's modulus 14% low and 20% (32 cases); index 7% high and 11% (18 cases); dielectric constant κ 4% high and 24% (8 cases, and 2 with no value); Tauc gap 22% low and 29% (27 cases). Over amorphous materials of all sorts, they were 1% high and 2% for 50 bond lengths, and 1% high and 13% for 53 coordination numbers. Between like materials the Tauc gap did no better than predicting no change. There were too few cases to judge dielectric constant κ. No formation energy or thermal conductivity was compared. The check didn't have the cap on the spectrum, so the errors with that are untested.", "properties": {"density": {"bar": "met", "least_change_taken_as_resolved": "10%"}, "Young's modulus": {"bar": "missed, with an error in a change of 20%, against a bar of 13% and 44% for predicting no change", "least_change_taken_as_resolved": "22%"}, "refractive index": {"bar": "missed, with an error in a change of 11%, against a bar of 3.5% and 22% for predicting no change", "least_change_taken_as_resolved": "13%"}, "mean bond length": {"bar": "missed, with an error in a change of 2.7% among films, against a bar of 2% and 22% for predicting no change", "least_change_taken_as_resolved": "4%"}, "mean coordination number": {"bar": "missed, with an error in a change of 13% (15% among films), against a bar of 10% and 69% for predicting no change", "least_change_taken_as_resolved": "17%"}}, "failed": {"Tauc gap, between like materials": "an error in a change of 29%, against a bar of 9% and 24% for predicting no change"}}, "density_g_per_cm3": {"mean": 4.798, "standard_error": 0.022, "cells": 6}, "youngs_modulus_gpa": null, "refractive_index": {"mean": 3.036, "standard_error": 0.032, "cells": 4}, "tauc_gap_ev": {"mean": 0.987, "standard_error": 0.065, "cells": 4}, "mean_coordination": {"mean": 2.813, "standard_error": 0.014, "cells": 6}, "mean_bond_length_angstrom": {"mean": 2.568, "standard_error": 0.001, "cells": 6}, "formation_energy_ev_per_atom": {"mean": -0.214, "standard_error": 0.003, "cells": 6}, "reuss_lower_bound_on_youngs_modulus_gpa": null, "neighbours": {"Ga": {"Se": {"number": 1.211, "median_distance_angstrom": 2.425}, "Te": {"number": 2.781, "median_distance_angstrom": 2.648}}, "Se": {"Ga": {"number": 1.211, "median_distance_angstrom": 2.425}, "Si": {"number": 0.939, "median_distance_angstrom": 2.283}, "Te": {"number": 0.044, "median_distance_angstrom": 2.622}}, "Si": {"Se": {"number": 1.621, "median_distance_angstrom": 2.283}, "Si": {"number": 0.121, "median_distance_angstrom": 2.346}, "Te": {"number": 2.242, "median_distance_angstrom": 2.532}}, "Te": {"Ga": {"number": 1.036, "median_distance_angstrom": 2.648}, "Si": {"number": 0.484, "median_distance_angstrom": 2.532}, "Te": {"number": 0.81, "median_distance_angstrom": 2.816}}}, "spectrum": {"note": "Near and below the gap it includes the defect states that so fast a quench leaves. There one cell's transition can dominate, and so coarse a mesh can exaggerate it. Points that those lowest transitions dominate are left out.", "photon_energy_ev": [1.0, 1.5, 2.0, 2.5, 3.0, 3.5, 4.0], "epsilon_2": [1.175, 2.229, 4.827, 6.771, 7.932, 8.183, 8.327]}, "each_cells_hse06_gap_between_levels_at_gamma_ev": null, "hse06_shift_of_the_spectrum_ev": 0.384, "each_cells_refractive_index": [3.049, 3.038, 3.106, 2.95], "notes_on_the_results": {"why_null": "Values of each_cells_hse06_gap_between_levels_at_gamma_ev, youngs_modulus_gpa and reuss_lower_bound_on_youngs_modulus_gpa that aren't known to be sound are left out.", "remarks": ["Cell 1 gave no response to a field. Its gap in r²SCAN is under 0.25 eV, which is too narrow for a finite field.", "Cell 3 gave no response to a field. Its gap in r²SCAN is under 0.25 eV, which is too narrow for a finite field.", "Cell 4 gave no response to a field. Its gap in r²SCAN is under 0.25 eV, which is too narrow for a finite field.", "HSE06's highest filled and lowest empty levels at Γ may be a defect's.", "HSE06's shift is how much further apart it puts the six levels on each side of the gap, on average, than r²SCAN does.", "Tauc's line is fitted to the cells' mean r²SCAN spectrum of independent electrons, raised by HSE06's shift, where α is 100,000 to 400,000 cm⁻¹.", "The cells that have a spectrum have a mean density of 4.794 g/cm³.", "The index depends on the place and the shape of its cut. With a linear ramp from 0.2 eV below the cut to 0.2 eV above it, in place of the cap, it would be 3.107."]}, "run_times": ["melt and quench on a learned NEP in LAMMPS, and an anneal on PET-MAD-S 1.6, 6 runs (98 to 102 atoms): 659 to 823 s each on 4 vCPUs (AMD EPYC, Intel Xeon).", "r²SCAN+rVV10 relaxation in VASP, 6 runs (98 to 102 atoms): 551 to 2,084 s each on 16 vCPUs (AMD EPYC, Intel Xeon).", "r²SCAN response to a field in VASP, with no result, 3 runs: 77 to 629 s each on 16 vCPUs (AMD EPYC, Intel Xeon).", "r²SCAN+rVV10 elastic constants in VASP, 6 runs (98 to 102 atoms): 694 to 1,515 s each on 16 vCPUs (AMD EPYC, Intel Xeon).", "HSE06 levels in VASP, 4 runs (98 to 102 atoms): 126 to 360 s each on 16 vCPUs (AMD EPYC, Intel Xeon).", "r²SCAN optical spectrum in VASP, 4 runs (98 to 102 atoms): 548 to 1,091 s each on 16 vCPUs (AMD EPYC, Intel Xeon).", "r²SCAN response to a field in VASP (102 atoms): 2,281 s on 16 vCPUs (AMD EPYC).", "r²SCAN+rVV10 force constants in VASP (102 atoms): 564 s on 16 vCPUs (Intel Xeon)."]}